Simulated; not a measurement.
{"material": "monolayer InSe on Bi(01-12)", "family": "contacts to monolayer semiconductors", "design": {"channel": "InSe", "contact": "Bi", "face": "(01-12)"}, "system": "monolayer InSe on Bi(01-12)", "channel": "InSe", "contact": "Bi", "contact_structure": "arsenic type", "contact_face": "(01-12)", "method": "One unstrained sheet on a slab of the contact, relaxed in r²SCAN+rVV10 by our DFT code, with 0.1 eV of Gaussian smearing, from a structure that the learned potential PET-MAD had chosen and relaxed. The Fermi level and the electrostatic potential are from r²SCAN+rVV10 single points in our DFT code. The work of separation is from r²SCAN+rVV10 single points on the whole and its two parts, in our DFT code. The free sheet's HSE06 band edges, from our DFT code, with corrections for spin–orbit coupling and the k-mesh from r²SCAN+rVV10 in VASP 6.6.1 (our patched build), are placed by the electrostatic potential at the sheet's innermost atoms. The values are the cells' weighted mean.", "check_against_measurements": {"summary": "Against published spectra of 18 monolayers on clean conductors (such as those of Bruix et al.), hole barriers were 0.20 eV off (root mean square, and 0.64 at worst), and the change from one channel to another 0.13 eV off, while three monolayer transistors' electron barriers (Xing et al. and Liu et al.) were 0.16 to 0.63 eV under the calculated ones. The change from one contact to another is much less sure: in those spectra it was 0.23 eV off, no better than predicting no change (0.20), and in devices, mostly of thicker flakes that were calculated as one sheet, it was 0.34 eV off against 0.42, a gain that rests on one laboratory's series, with only 5 of 14 large calculated changes measured at half their size or more. One more measured contact gave no result, as its relaxation didn't settle. A later comparison, with one spectrum each of MoSSe, WSSe, PtTe₂, phosphorene, arsenene and PbI₂ (such as that of Sakano et al.), was worse: their hole barriers were 0.38 eV off (0.73 for phosphorene), and a change of channel 0.41 eV, against 0.73 for predicting none. Beyond those, only the dichalcogenides of Mo and W, PtSe₂, InSe and GaSe were compared. The other properties, the metallic compounds and most of the other contacts weren't.", "properties": {"electron barrier": {"bar": "missed, with an error of 0.23 eV in a change of contact in spectra, against 0.20 for predicting no change, though it met the bar in devices and, over all the spectra, for a change of channel", "least_change_taken_as_resolved": "0.45 eV"}, "hole barrier": {"bar": "missed, with an error of 0.23 eV in a change of contact in spectra, against 0.20 for predicting no change, though it met the bar in devices and, over all the spectra, for a change of channel", "least_change_taken_as_resolved": "0.45 eV"}}, "failed": {"a barrier's change between two contacts, against spectra": "an error in a change of 0.23 eV, against a bar of 0.40 and 0.20 for predicting no change, though it beat that against devices"}}, "limits": "This is an ideal, clean and static contact to an undoped sheet, unlike a metal that is evaporated straight onto one. The free sheet's edges are moved rigidly, which leaves out the contact's screening of the gap and the mixing of their states. Barriers read from transistors can be far lower. Only pure Fe, Co and Ni have spin, and no charge density wave is looked for, though a contact's free top layer can relax into one. The sheet can shift one thin slab's work function by up to about 0.3 eV.", "definitions": "The electron barrier is the sheet's conduction edge less the Fermi level, and the hole barrier the Fermi level less its valence edge. The spacing is between the two facing planes of atoms. The work of separation parts the two without letting either relax.", "free_sheet": {"structure": "GaSe type", "lattice_A": [4.007, 4.007], "ionisation_energy_eV": 6.473, "electron_affinity_eV": 4.061}, "values": {"electron_barrier_eV": 0.162, "hole_barrier_eV": 2.25, "work_function_of_slab_underside_eV": 4.111, "vacuum_level_change_on_adding_sheet_eV": 0.138, "rigid_work_of_separation_J_per_m2": 0.284, "spacing_between_outer_planes_A": 3.39}, "cells": [{"contact_thickness": "6 planes", "contact_strains": [0.0301, -0.0196], "area_A2": 152.96, "weight": 0.5, "values": {"electron_barrier_eV": 0.286, "hole_barrier_eV": 2.126, "work_function_of_slab_underside_eV": 4.272, "vacuum_level_change_on_adding_sheet_eV": 0.093, "rigid_work_of_separation_J_per_m2": 0.269, "spacing_between_outer_planes_A": 3.498}, "largest_force_eV_per_A": 0.005, "structure_from_learned_potential": {"cell_A": [[-2.004, 10.411, 0.0], [-14.025, -3.47, 0.0], [0.0, 0.0, 29.21]], "symbols": ["In", "In", "Se", "Se", "In", "In", "Se", "Se", "In", "In", "Se", "Se", "In", "In", "Se", "Se", "In", "In", "Se", "Se", "In", "In", "Se", "Se", "In", "In", "Se", "Se", "In", "In", "Se", "Se", "In", "In", "Se", "Se", "In", "In", "Se", "Se", "In", "In", "Se", "Se", "Bi", "Bi", "Bi", "Bi", "Bi", "Bi", "Bi", "Bi", "Bi", "Bi", "Bi", "Bi", "Bi", "Bi", "Bi", "Bi", "Bi", "Bi", "Bi", "Bi", "Bi", "Bi", "Bi", "Bi", "Bi", "Bi", "Bi", "Bi", "Bi", "Bi", "Bi", "Bi", "Bi", "Bi", "Bi", "Bi", "Bi", "Bi", "Bi", "Bi", "Bi", "Bi"], "positions_A": [[-27.801, 6.962, 20.925], [-27.805, 6.941, 18.124], [-27.799, 9.279, 22.202], [-27.772, 9.246, 16.81], [-29.794, 10.433, 20.897], [-29.795, 10.408, 18.087], [-29.806, 12.738, 22.198], [-29.784, 12.729, 16.786], [-23.767, 6.967, 20.907], [-23.752, 6.952, 18.101], [-23.772, 9.27, 22.21], [-23.787, 9.266, 16.782], [-25.78, 10.422, 20.931], [-25.778, 10.396, 18.128], [-25.77, 12.747, 22.192], [-25.79, 12.723, 16.834], [-27.794, 13.891, 20.932], [-27.801, 13.869, 18.134], [-27.783, 16.221, 22.184], [-27.787, 16.194, 16.854], [-19.78, 6.948, 20.9], [-19.783, 6.921, 18.099], [-19.768, 9.274, 22.16], [-19.775, 9.248, 16.819], [-21.786, 10.432, 20.903], [-21.789, 10.414, 18.102], [-21.773, 12.75, 22.175], [-21.771, 12.721, 16.786], [-23.776, 13.912, 20.894], [-23.766, 13.904, 18.087], [-23.779, 16.211, 22.201], [-23.782, 16.203, 16.75], [-15.762, 6.966, 20.892], [-15.764, 6.955, 18.081], [-15.777, 9.266, 22.199], [-15.746, 9.265, 16.756], [-17.757, 10.427, 20.881], [-17.745, 10.424, 18.073], [-17.771, 12.736, 22.174], [-17.761, 12.734, 16.755], [-19.768, 13.896, 20.883], [-19.754, 13.888, 18.076], [-19.769, 16.208, 22.169], [-19.773, 16.21, 16.783], [-5.852, 8.246, 13.417], [-2.991, 4.273, 13.414], [-0.14, 0.301, 13.412], [-9.574, 5.764, 13.401], [-6.704, 1.79, 13.41], [-13.32, 3.295, 13.406], [-10.445, -0.664, 13.411], [-10.356, 2.838, 13.421], [-7.477, -1.135, 13.431], [-6.61, 5.31, 13.427], [-14.051, 0.362, 13.422], [-13.206, 6.811, 13.424], [-3.742, 1.334, 13.421], [-2.891, 7.78, 13.419], [-2.589, 7.404, 10.27], [-13.751, -0.032, 10.27], [-12.893, 6.413, 10.27], [-6.31, 4.926, 10.27], [-3.447, 0.959, 10.27], [-10.03, 2.447, 10.27], [-7.168, -1.519, 10.27], [-6.936, 1.977, 10.229], [-6.078, 8.421, 10.229], [-3.215, 4.455, 10.229], [-10.657, -0.502, 10.229], [-9.798, 5.943, 10.229], [-0.353, 0.489, 10.229], [-13.519, 3.464, 10.229], [-13.478, 3.406, 7.0], [-10.616, -0.56, 7.0], [-9.757, 5.885, 7.0], [-3.174, 4.398, 7.0], [-0.312, 0.432, 7.0], [-6.895, 1.919, 7.0], [-6.036, 8.364, 7.0], [-3.8, 1.449, 7.095], [-2.942, 7.894, 7.095], [-14.104, 0.457, 7.095], [-7.521, -1.03, 7.095], [-6.663, 5.415, 7.095], [-13.246, 6.902, 7.095], [-10.384, 2.936, 7.095]]}, "structure_after_dft": {"cell_A": [[-2.004, 10.411, 0.0], [-14.025, -3.47, 0.0], [0.0, 0.0, 29.21]], "symbols": ["In", "In", "Se", "Se", "In", "In", "Se", "Se", "In", "In", "Se", "Se", "In", "In", "Se", "Se", "In", "In", "Se", "Se", "In", "In", "Se", "Se", "In", "In", "Se", "Se", "In", "In", "Se", "Se", "In", "In", "Se", "Se", "In", "In", "Se", "Se", "In", "In", "Se", "Se", "Bi", "Bi", "Bi", "Bi", "Bi", "Bi", "Bi", "Bi", "Bi", "Bi", "Bi", "Bi", "Bi", "Bi", "Bi", "Bi", "Bi", "Bi", "Bi", "Bi", "Bi", "Bi", "Bi", "Bi", "Bi", "Bi", "Bi", "Bi", "Bi", "Bi", "Bi", "Bi", "Bi", "Bi", "Bi", "Bi", "Bi", "Bi", "Bi", "Bi", "Bi", "Bi"], "positions_A": [[-27.794, 6.944, 20.942], [-27.796, 6.946, 18.159], [-27.799, 9.258, 22.219], [-27.78, 9.254, 16.87], [-29.795, 10.412, 20.928], [-29.796, 10.412, 18.14], [-29.808, 12.722, 22.212], [-29.785, 12.727, 16.858], [-23.774, 6.954, 20.936], [-23.762, 6.951, 18.147], [-23.782, 9.259, 22.227], [-23.791, 9.265, 16.859], [-25.788, 10.415, 20.956], [-25.785, 10.404, 18.174], [-25.778, 12.736, 22.216], [-25.79, 12.728, 16.904], [-27.797, 13.883, 20.957], [-27.801, 13.88, 18.178], [-27.785, 16.207, 22.211], [-27.784, 16.195, 16.898], [-19.783, 6.943, 20.931], [-19.779, 6.934, 18.148], [-19.769, 9.265, 22.189], [-19.781, 9.257, 16.878], [-21.789, 10.417, 20.938], [-21.787, 10.414, 18.156], [-21.773, 12.737, 22.198], [-21.774, 12.723, 16.863], [-23.779, 13.898, 20.932], [-23.769, 13.903, 18.145], [-23.783, 16.203, 22.221], [-23.779, 16.202, 16.833], [-15.77, 6.944, 20.918], [-15.768, 6.949, 18.129], [-15.779, 9.254, 22.2], [-15.755, 9.26, 16.837], [-17.767, 10.42, 20.907], [-17.758, 10.428, 18.117], [-17.777, 12.725, 22.195], [-17.763, 12.738, 16.822], [-19.772, 13.889, 20.912], [-19.759, 13.89, 18.125], [-19.776, 16.198, 22.195], [-19.779, 16.209, 16.846], [-5.84, 8.198, 13.376], [-2.987, 4.23, 13.369], [-0.124, 0.261, 13.371], [-9.571, 5.723, 13.341], [-6.69, 1.748, 13.363], [-13.295, 3.252, 13.369], [-10.442, -0.707, 13.347], [-10.32, 2.815, 13.301], [-7.465, -1.151, 13.307], [-6.598, 5.289, 13.292], [-14.04, 0.344, 13.304], [-13.18, 6.79, 13.296], [-3.718, 1.311, 13.286], [-2.867, 7.761, 13.299], [-2.589, 7.404, 10.175], [-13.751, -0.032, 10.175], [-12.893, 6.413, 10.175], [-6.31, 4.926, 10.175], [-3.447, 0.959, 10.175], [-10.03, 2.447, 10.175], [-7.168, -1.519, 10.175], [-6.936, 1.977, 10.203], [-6.078, 8.421, 10.203], [-3.215, 4.455, 10.203], [-10.657, -0.502, 10.203], [-9.798, 5.943, 10.203], [-0.353, 0.489, 10.203], [-13.519, 3.464, 10.203], [-13.478, 3.406, 7.055], [-10.616, -0.56, 7.055], [-9.757, 5.885, 7.055], [-3.174, 4.398, 7.055], [-0.312, 0.432, 7.055], [-6.895, 1.919, 7.055], [-6.036, 8.364, 7.055], [-3.8, 1.449, 7.033], [-2.942, 7.894, 7.033], [-14.104, 0.457, 7.033], [-7.521, -1.03, 7.033], [-6.663, 5.415, 7.033], [-13.246, 6.902, 7.033], [-10.384, 2.936, 7.033]]}}, {"contact_thickness": "8 planes", "contact_strains": [0.0301, -0.0196], "area_A2": 152.96, "weight": 0.5, "values": {"electron_barrier_eV": 0.038, "hole_barrier_eV": 2.374, "work_function_of_slab_underside_eV": 3.951, "vacuum_level_change_on_adding_sheet_eV": 0.183, "rigid_work_of_separation_J_per_m2": 0.299, "spacing_between_outer_planes_A": 3.282}, "largest_force_eV_per_A": 0.005, "structure_from_learned_potential": {"cell_A": [[-2.004, 10.411, 0.0], [-14.025, -3.47, 0.0], [0.0, 0.0, 32.416]], "symbols": ["In", "In", "Se", "Se", "In", "In", "Se", "Se", "In", "In", "Se", "Se", "In", "In", "Se", "Se", "In", "In", "Se", "Se", "In", "In", "Se", "Se", "In", "In", "Se", "Se", "In", "In", "Se", "Se", "In", "In", "Se", "Se", "In", "In", "Se", "Se", "In", "In", "Se", "Se", "Bi", "Bi", "Bi", "Bi", "Bi", "Bi", "Bi", "Bi", "Bi", "Bi", "Bi", "Bi", "Bi", "Bi", "Bi", "Bi", "Bi", "Bi", "Bi", "Bi", "Bi", "Bi", "Bi", "Bi", "Bi", "Bi", "Bi", "Bi", "Bi", "Bi", "Bi", "Bi", "Bi", "Bi", "Bi", "Bi", "Bi", "Bi", "Bi", "Bi", "Bi", "Bi", "Bi", "Bi", "Bi", "Bi", "Bi", "Bi", "Bi", "Bi", "Bi", "Bi", "Bi", "Bi", "Bi", "Bi"], "positions_A": [[-12.355, 0.362, 24.136], [-12.361, 0.346, 21.34], [-12.348, 2.681, 25.405], [-12.342, 2.658, 20.036], [-14.356, 3.834, 24.124], [-14.356, 3.815, 21.321], [-14.361, 6.143, 25.416], [-14.352, 6.129, 20.017], [-8.334, 0.374, 24.121], [-8.321, 0.379, 21.318], [-8.338, 2.679, 25.416], [-8.342, 2.677, 19.984], [-10.338, 3.831, 24.126], [-10.328, 3.82, 21.324], [-10.34, 6.143, 25.412], [-10.352, 6.144, 20.035], [-12.352, 7.295, 24.141], [-12.36, 7.276, 21.345], [-12.341, 9.62, 25.4], [-12.344, 9.602, 20.067], [-4.328, 0.362, 24.114], [-4.314, 0.359, 21.309], [-4.336, 2.674, 25.4], [-4.336, 2.677, 20.008], [-6.34, 3.827, 24.115], [-6.347, 3.816, 21.313], [-6.332, 6.145, 25.39], [-6.344, 6.146, 20.038], [-8.343, 7.308, 24.126], [-8.348, 7.31, 21.329], [-8.336, 9.623, 25.403], [-8.33, 9.618, 20.017], [-0.329, 0.359, 24.119], [-0.334, 0.341, 21.315], [-0.333, 2.669, 25.409], [-0.33, 2.662, 20.025], [-2.331, 3.832, 24.121], [-2.333, 3.828, 21.32], [-2.332, 6.144, 25.406], [-2.318, 6.13, 19.997], [-4.326, 7.303, 24.11], [-4.315, 7.303, 21.306], [-4.335, 9.612, 25.402], [-4.329, 9.609, 19.985], [-5.836, 8.159, 16.611], [-2.971, 4.193, 16.615], [-0.105, 0.234, 16.613], [-9.538, 5.685, 16.613], [-6.688, 1.712, 16.615], [-13.284, 3.221, 16.612], [-10.432, -0.742, 16.601], [-10.285, 2.722, 16.637], [-7.423, -1.253, 16.637], [-6.529, 5.186, 16.63], [-13.987, 0.247, 16.631], [-13.134, 6.692, 16.631], [-3.687, 1.229, 16.633], [-2.83, 7.683, 16.633], [-2.589, 7.404, 13.602], [-13.751, -0.032, 13.602], [-12.893, 6.413, 13.602], [-6.31, 4.926, 13.602], [-3.447, 0.959, 13.602], [-10.03, 2.447, 13.602], [-7.168, -1.519, 13.602], [-6.936, 1.977, 13.58], [-6.078, 8.421, 13.58], [-3.215, 4.455, 13.58], [-10.657, -0.502, 13.58], [-9.798, 5.943, 13.58], [-0.353, 0.489, 13.58], [-13.519, 3.464, 13.58], [-13.478, 3.406, 10.039], [-10.616, -0.56, 10.039], [-9.757, 5.885, 10.039], [-3.174, 4.398, 10.039], [-0.312, 0.432, 10.039], [-6.895, 1.919, 10.039], [-6.036, 8.364, 10.039], [-3.8, 1.449, 10.047], [-2.942, 7.894, 10.047], [-14.104, 0.457, 10.047], [-7.521, -1.03, 10.047], [-6.663, 5.415, 10.047], [-13.246, 6.902, 10.047], [-10.384, 2.936, 10.047], [-10.342, 2.878, 7.028], [-7.48, -1.088, 7.028], [-6.621, 5.357, 7.028], [-14.063, 0.4, 7.028], [-13.204, 6.844, 7.028], [-3.759, 1.391, 7.028], [-2.9, 7.836, 7.028], [-0.665, 0.921, 7.0], [-13.831, 3.895, 7.0], [-10.969, -0.071, 7.0], [-6.389, 8.853, 7.0], [-3.527, 4.887, 7.0], [-10.11, 6.374, 7.0], [-7.248, 2.408, 7.0]]}, "structure_after_dft": {"cell_A": [[-2.004, 10.411, 0.0], [-14.025, -3.47, 0.0], [0.0, 0.0, 32.416]], "symbols": ["In", "In", "Se", "Se", "In", "In", "Se", "Se", "In", "In", "Se", "Se", "In", "In", "Se", "Se", "In", "In", "Se", "Se", "In", "In", "Se", "Se", "In", "In", "Se", "Se", "In", "In", "Se", "Se", "In", "In", "Se", "Se", "In", "In", "Se", "Se", "In", "In", "Se", "Se", "Bi", "Bi", "Bi", "Bi", "Bi", "Bi", "Bi", "Bi", "Bi", "Bi", "Bi", "Bi", "Bi", "Bi", "Bi", "Bi", "Bi", "Bi", "Bi", "Bi", "Bi", "Bi", "Bi", "Bi", "Bi", "Bi", "Bi", "Bi", "Bi", "Bi", "Bi", "Bi", "Bi", "Bi", "Bi", "Bi", "Bi", "Bi", "Bi", "Bi", "Bi", "Bi", "Bi", "Bi", "Bi", "Bi", "Bi", "Bi", "Bi", "Bi", "Bi", "Bi", "Bi", "Bi", "Bi", "Bi"], "positions_A": [[-12.348, 0.347, 24.102], [-12.353, 0.347, 21.314], [-12.327, 2.663, 25.369], [-12.363, 2.662, 20.024], [-14.354, 3.812, 24.13], [-14.361, 3.803, 21.344], [-14.333, 6.133, 25.394], [-14.382, 6.118, 20.06], [-8.343, 0.37, 24.08], [-8.34, 0.383, 21.289], [-8.359, 2.671, 25.375], [-8.32, 2.693, 19.992], [-10.342, 3.829, 24.073], [-10.339, 3.833, 21.276], [-10.355, 6.129, 25.372], [-10.341, 6.155, 19.994], [-12.349, 7.289, 24.088], [-12.353, 7.288, 21.296], [-12.337, 9.604, 25.358], [-12.35, 9.611, 20.016], [-4.312, 0.366, 24.132], [-4.298, 0.368, 21.341], [-4.346, 2.673, 25.421], [-4.332, 2.686, 20.05], [-6.341, 3.827, 24.127], [-6.337, 3.826, 21.341], [-6.344, 6.154, 25.376], [-6.328, 6.164, 20.092], [-8.357, 7.305, 24.111], [-8.359, 7.316, 21.328], [-8.35, 9.626, 25.367], [-8.31, 9.635, 20.052], [-0.337, 0.337, 24.158], [-0.35, 0.324, 21.373], [-0.314, 2.668, 25.403], [-0.35, 2.633, 20.086], [-2.335, 3.823, 24.155], [-2.34, 3.823, 21.369], [-2.328, 6.139, 25.424], [-2.331, 6.113, 20.048], [-4.316, 7.31, 24.136], [-4.306, 7.319, 21.345], [-4.343, 9.605, 25.443], [-4.328, 9.608, 20.016], [-5.838, 8.126, 16.431], [-2.972, 4.168, 16.432], [-0.102, 0.219, 16.431], [-9.543, 5.648, 16.42], [-6.68, 1.674, 16.431], [-13.285, 3.208, 16.418], [-10.428, -0.772, 16.41], [-10.301, 2.715, 16.764], [-7.447, -1.264, 16.753], [-6.551, 5.169, 16.747], [-13.999, 0.268, 16.752], [-13.134, 6.697, 16.755], [-3.684, 1.216, 16.761], [-2.844, 7.693, 16.764], [-2.589, 7.404, 13.725], [-13.751, -0.032, 13.725], [-12.893, 6.413, 13.725], [-6.31, 4.926, 13.725], [-3.447, 0.959, 13.725], [-10.03, 2.447, 13.725], [-7.168, -1.519, 13.725], [-6.936, 1.977, 13.394], [-6.078, 8.421, 13.394], [-3.215, 4.455, 13.394], [-10.657, -0.502, 13.394], [-9.798, 5.943, 13.394], [-0.353, 0.489, 13.394], [-13.519, 3.464, 13.394], [-13.478, 3.406, 9.895], [-10.616, -0.56, 9.895], [-9.757, 5.885, 9.895], [-3.174, 4.398, 9.895], [-0.312, 0.432, 9.895], [-6.895, 1.919, 9.895], [-6.036, 8.364, 9.895], [-3.8, 1.449, 10.246], [-2.942, 7.894, 10.246], [-14.104, 0.457, 10.246], [-7.521, -1.03, 10.246], [-6.663, 5.415, 10.246], [-13.246, 6.902, 10.246], [-10.384, 2.936, 10.246], [-10.342, 2.878, 7.232], [-7.48, -1.088, 7.232], [-6.621, 5.357, 7.232], [-14.063, 0.4, 7.232], [-13.204, 6.844, 7.232], [-3.759, 1.391, 7.232], [-2.9, 7.836, 7.232], [-0.665, 0.921, 6.859], [-13.831, 3.895, 6.859], [-10.969, -0.071, 6.859], [-6.389, 8.853, 6.859], [-3.527, 4.887, 6.859], [-10.11, 6.374, 6.859], [-7.248, 2.408, 6.859]]}}], "notes_on_the_results": {"notes": ["in the first cell, the slab no longer has its crystal's structure, since two of its planes that were built 0.21 Å apart are now nearly level (0.03 Å apart)", "in the second cell, the slab no longer has its crystal's structure, since two of its planes that were built 0.21 Å apart have changed places, and lie 0.35 Å apart", "in the slab's own method the sheet's conduction edge lies at +0.01 eV from the Fermi level, so with 0.1 eV of smearing electrons enter that band and hold the Fermi level there; the electron barrier uses HSE06's edge with its spin–orbit shift, which lies at +0.15 eV from that one"]}, "run_times": ["starting structure from the learned potential PET-MAD, 2 runs (86 to 100 atoms): 24 to 30 s each on 16 vCPUs (Intel Xeon).", "r²SCAN+rVV10 relaxation in our DFT code (86 atoms): 1,772 s on 16 vCPUs (AMD EPYC).", "r²SCAN+rVV10 single point in our DFT code, 2 runs (86 to 100 atoms): 167 to 173 s each on 60 vCPUs (AMD EPYC, Intel Xeon).", "r²SCAN+rVV10 single points on the whole and its two parts in our DFT code (86 atoms): 343 s on 16 vCPUs (AMD EPYC).", "r²SCAN+rVV10 relaxation in our DFT code (100 atoms): 1,603 s on 60 vCPUs (Intel Xeon).", "r²SCAN+rVV10 single points on the whole and its two parts in our DFT code (100 atoms): 917 s on 60 vCPUs (Intel Xeon)."]}